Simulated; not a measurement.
{"formula": "Ca2Ir2Sn", "space_group": "C2/c", "property": "Bader charges", "method": {"name": "r²SCAN, with Bader's analysis of the density", "program": "our DFT code", "known_error": "In our tests on over 100 crystals, our DFT code's and VASP's mean charges of an element differed by 0.01 e in the median, and by about 0.3 e at most, in perchlorates, where our DFT code's match a calculation with all the electrons."}, "notes": ["A Bader charge is not an oxidation state: in a salt it's usually smaller, and in an alloy it also counts how the atoms share the space.", "Our own script averages the atoms' charges, and gives any maximum of the density on a bond between two like atoms of a non-metal or metalloid to those atoms.", "Electrons between the atoms, as in an electride, count as an atom's unless the density has a maximum there.", "The values leave out spin–orbit coupling."], "structure": {"cell": {"a": 10.092, "b": 5.762, "c": 7.932, "beta": 103.63}, "sites": [["Ca", "8f", 0.1461, 0.1428, 0.1446], ["Ir", "8f", 0.1429, 0.3445, 0.5101], ["Sn", "4e", 0, 0.6087, 0.25]], "relaxed_in": "r²SCAN", "starting_structure": "a calculated one from the Open Quantum Materials Database"}, "values": {"mean_charges_e": {"Ca": 1.38, "Ir": -1.43, "Sn": 0.09}, "mean_basin_volumes_Å3": {"Ca": 13.9, "Ir": 29.5, "Sn": 25.2}}, "ground_state": {"method": "r²SCAN", "program": "our DFT code", "energy_above_hull_meV_per_atom": 0, "magnetic_order": "none"}, "run_times": {"this_property": ["Our DFT code, r²SCAN single point with Bader charges (10 atoms, 400 k-points): 14 s on 16 vCPUs (AMD EPYC)."]}}